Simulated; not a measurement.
{"material": "amorphous SiO₂/largely crystalline HfO₂ with an oxide layer of 75% Be and 25% Ti", "family": "dipole layers between amorphous silica and largely crystalline hafnia", "design": {"dopant": "Ti", "codopant": "Be", "share": 75}, "added_cations_1e14_per_cm2": {"Be": 5.44, "Ti": 1.81}, "method": "Learned potentials made this structure. NEP89 quenched the two films, and PET-MAD relaxed them, and then, with every mass set to 25 u, melted the middle of the stack at 5000 K, held it at 3200 K for 4.5 ps, cooled it to 1400 K in 9 ps and then to 100 K, and relaxed it. r²SCAN at 500 eV (PAW, Γ point, dipole correction) then relaxed it for up to 12 steps, towards 0.12 eV/Å. Atoms tagged 0 stayed where the potentials put them, and those tagged 2 moved as one body. The undoped stacks' and crystalline oxides' values were calculated beforehand in the DFT code, with the same PAW files. A threshold shift is the vacuum step of a blank, which is the same stack with a layer of HfO₂, less this stack's.", "check_against_measurements": "This method missed its check: for six elements, differences between mean shifts were 0.32 V off, where 0.25 was allowed and predicting no change gives 0.44. That supports a large change's direction, and not its size. The other quantities are unchecked. No measured shift was compared for Be. Measured with Ti alone, in other stacks: about +0.25 V for 1 nm of its oxide (Maeng et al., Applied Physics Letters 96, 082905, 2010).", "limits": "There is no silicon channel, gate metal or fixed charge, and the layer was put at the interface by hand. The potentials have no explicit long-range electrostatics. PET-MAD's energies favour large dipoles more than r²SCAN's do, so it probably exaggerates differences between layers. The slab's free faces can set its gap. The melt's height is fixed by an assumed volume for each oxide, which the added thickness mostly repeats.", "note": "This is one small glass. Its step scatters from glass to glass by 0.6 to 1.2 V, depending on the layer, so only the mean of many is a prediction. A state's shares are as the DFT code divides it among the atoms, and another division would give other shares.", "zero_of_the_shifts": "The blank only adds HfO₂ to HfO₂, which should shift nothing, yet its vacuum step lies 0.26 ± 0.05 V from that of the stack with no layer, for an unknown cause. So the zero of these shifts is unsure by about that much, and those from the blank were mostly more negative than the measured ones.", "threshold_shift_of_all_cells_V": {"mean": 0.125, "standard_error": 0.074, "cells": 128, "mean_from_the_stack_with_no_layer": 0.389}, "r2SCAN": {"vacuum_step_hafnia_less_silica_eV": -0.97, "slab_gap_eV": 3.388, "highest_filled_state_shares": {"O": 0.94, "Si": 0.0, "Hf": 0.05, "Ti": 0.01, "Be": 0.0}, "lowest_empty_state_shares": {"O": 0.19, "Si": 0.01, "Hf": 0.03, "Ti": 0.77, "Be": 0.01}, "threshold_shift_V": -0.711, "largest_force_left_eV_per_angstrom": 0.125, "dopants": {"Be": {"effective_coordination_number": 3.48, "oxygen_bond_angstrom": 1.588, "share_of_its_oxygens_on_Si": 0.44, "share_of_its_oxygens_on_Hf": 0.72}, "Ti": {"effective_coordination_number": 4.09, "oxygen_bond_angstrom": 1.856, "share_of_its_oxygens_on_Si": 0.56, "share_of_its_oxygens_on_Hf": 0.56}}, "Si_O_Si_bridges": 40, "oxygens_on_one_Si": 16, "O_O_bonds": 0}, "structure_from_the_learned_potentials": {"cell_angstrom": [10.5, 10.5, 28.0], "elements": "O O Si O O Si O Si Si O O O Si O O O O O O O O O O Si O O O O O Si Si O Si Si O O O O Si O O O O Si Si O Si Si Si O O Si Si O Si O O O Si O O O Si O Si O O Si O O O Si O O Hf O O O Hf O Hf O O O O O O Hf O O Hf O O O O O Hf O Hf O Hf O Hf O Hf Hf O Hf Hf Hf O Hf O O Hf O O Hf O Hf O Hf O O O O O O O O Hf Hf O Hf O O O O Hf O Hf O O O O Ti O Be Be O O O O Be O Be Ti O Be Be O O", "tags": "101110010000011110111100011001100101111000100010100000101101001000011010121221211211122112111121122211222212222121212122112212211112111222211212111111111111111111", "positions_angstrom": [[6.746, 7.045, 11.325], [4.267, 9.809, 8.804], [2.213, 2.794, 10.602], [8.998, 3.826, 11.316], [0.804, 2.665, 11.382], [1.011, 0.326, 6.757], [6.202, 9.382, 6.884], [6.659, 1.987, 13.02], [4.406, 6.244, 7.226], [1.91, 1.123, 5.656], [3.037, 5.492, 7.617], [6.726, 3.792, 5.196], [10.164, 8.204, 6.644], [1.165, 6.858, 10.112], [7.388, 2.713, 14.249], [9.907, 2.407, 13.477], [6.761, 5.731, 14.212], [7.624, 4.59, 7.614], [2.34, 9.225, 10.421], [8.352, 2.772, 18.075], [3.16, 3.485, 11.718], [2.721, 1.314, 10.069], [8.337, 10.475, 7.875], [10.288, 6.881, 9.186], [7.386, 8.302, 8.923], [1.978, 3.837, 9.373], [6.722, 0.331, 13.175], [5.408, 3.419, 7.478], [9.9, 5.67, 8.18], [6.007, 9.78, 14.377], [3.885, 7.62, 16.825], [10.489, 1.35, 7.463], [3.357, 1.663, 6.182], [1.61, 8.01, 11.22], [8.288, 2.269, 6.543], [2.577, 7.615, 12.512], [5.642, 8.403, 13.583], [4.742, 5.453, 12.361], [7.769, 7.881, 10.424], [9.252, 4.658, 5.692], [2.946, 2.609, 7.463], [0.332, 9.541, 6.031], [4.66, 0.11, 14.797], [2.288, 4.052, 7.792], [7.985, 3.82, 6.224], [8.599, 2.178, 9.178], [7.974, 2.956, 10.439], [4.647, 9.438, 7.263], [2.797, 10.331, 9.35], [0.233, 6.815, 6.009], [1.908, 10.267, 7.981], [6.268, 4.406, 8.467], [8.918, 1.454, 7.781], [4.84, 5.424, 5.86], [4.27, 3.963, 12.794], [10.433, 8.205, 8.259], [1.959, 9.691, 14.099], [6.676, 3.813, 9.922], [7.622, 9.087, 7.538], [9.093, 6.979, 10.262], [4.16, 0.255, 6.41], [5.475, 5.844, 8.434], [10.272, 3.502, 12.328], [4.175, 7.852, 7.016], [10.364, 5.351, 6.648], [8.543, 8.26, 6.485], [1.026, 4.237, 6.791], [2.254, 8.068, 14.071], [7.145, 9.604, 15.468], [4.233, 2.712, 5.266], [7.451, 1.796, 11.523], [5.255, 3.833, 5.881], [9.554, 0.34, 12.181], [6.603, 0.728, 22.743], [1.838, 2.591, 18.696], [6.606, 4.228, 22.753], [1.352, 0.726, 22.744], [9.282, 1.037, 15.437], [2.647, 9.468, 22.375], [0.248, 5.983, 17.146], [6.235, 6.116, 18.629], [9.373, 2.476, 20.984], [2.6, 0.751, 19.051], [5.659, 4.229, 19.167], [0.621, 2.249, 17.158], [9.044, 7.728, 22.796], [6.651, 5.974, 20.792], [3.859, 4.088, 16.36], [2.855, 4.358, 18.22], [6.648, 9.478, 20.786], [0.201, 5.302, 15.13], [5.852, 3.438, 16.681], [1.781, 4.213, 15.692], [5.205, 7.705, 19.252], [6.652, 2.484, 20.79], [1.648, 1.571, 14.735], [7.309, 4.538, 15.687], [1.4, 5.972, 20.792], [2.65, 2.472, 22.377], [6.604, 7.729, 22.745], [6.19, 9.464, 18.501], [4.688, 6.136, 16.99], [7.899, 9.474, 22.37], [4.12, 9.47, 20.984], [10.486, 0.726, 21.27], [7.9, 2.474, 22.374], [0.023, 0.479, 19.072], [7.9, 5.975, 22.377], [2.648, 5.97, 22.379], [10.485, 7.725, 21.271], [3.793, 7.722, 22.802], [1.592, 9.657, 18.65], [3.798, 4.22, 22.804], [0.271, 8.553, 11.891], [5.234, 7.722, 21.274], [7.568, 7.88, 18.478], [4.122, 5.972, 20.991], [6.513, 2.397, 18.564], [1.351, 7.722, 22.747], [10.488, 4.225, 21.274], [7.462, 0.451, 17.927], [9.239, 7.444, 17.44], [9.044, 0.722, 22.795], [9.371, 9.476, 20.978], [8.12, 9.275, 11.208], [3.792, 0.717, 22.797], [1.402, 2.482, 20.79], [7.671, 5.677, 17.284], [0.485, 4.182, 19.231], [2.654, 7.601, 17.943], [1.47, 5.884, 18.677], [5.239, 4.224, 21.278], [4.057, 4.048, 14.391], [9.36, 1.118, 17.546], [2.145, 10.007, 16.73], [4.124, 2.475, 20.99], [1.398, 9.473, 20.788], [9.047, 4.223, 22.798], [5.233, 0.722, 21.272], [0.198, 7.724, 19.05], [0.131, 0.428, 13.882], [1.355, 4.225, 22.752], [0.204, 4.814, 13.134], [9.372, 5.975, 20.988], [4.883, 8.88, 17.049], [5.943, 6.698, 12.929], [3.328, 7.64, 15.245], [9.619, 9.417, 11.674], [7.984, 0.216, 11.938], [3.168, 2.182, 16.624], [5.335, 2.734, 12.612], [0.909, 7.237, 14.49], [9.594, 9.278, 14.355], [1.575, 2.632, 15.928], [9.171, 6.854, 15.414], [8.947, 2.51, 14.703], [2.965, 0.461, 15.5], [9.196, 3.935, 15.461], [8.675, 9.804, 15.556], [9.979, 7.854, 14.592], [9.476, 9.373, 16.946], [5.37, 0.764, 19.168]]}, "structure_after_r2SCAN": {"cell_angstrom": [10.5, 10.5, 28.0], "elements": "O O Si O O Si O Si Si O O O Si O O O O O O O O O O Si O O O O O Si Si O Si Si O O O O Si O O O O Si Si O Si Si Si O O Si Si O Si O O O Si O O O Si O Si O O Si O O O Si O O Hf O O O Hf O Hf O O O O O O Hf O O Hf O O O O O Hf O Hf O Hf O Hf O Hf Hf O Hf Hf Hf O Hf O O Hf O O Hf O Hf O Hf O O O O O O O O Hf Hf O Hf O O O O Hf O Hf O O O O Ti O Be Be O O O O Be O Be Ti O Be Be O O", "tags": "101110010000011110111100011001100101111000100010100000101101001000011010121221211211122112111121122211222212222121212122112212211112111222211212111111111111111111", "positions_angstrom": [[6.7, 6.802, 11.25], [4.267, 9.809, 8.804], [2.093, 2.74, 10.526], [8.821, 3.798, 11.277], [0.617, 2.569, 11.146], [1.011, 0.326, 6.757], [6.202, 9.382, 6.884], [6.428, 1.834, 12.864], [4.406, 6.244, 7.226], [1.91, 1.123, 5.656], [3.037, 5.492, 7.617], [6.726, 3.792, 5.196], [10.164, 8.204, 6.644], [1.17, 6.82, 10.057], [7.208, 2.505, 14.084], [9.801, 2.331, 13.272], [6.545, 5.431, 14.138], [7.624, 4.59, 7.614], [2.37, 9.194, 10.384], [7.82, 2.684, 17.271], [2.92, 3.408, 11.72], [2.7, 1.294, 10.036], [8.337, 10.475, 7.875], [10.288, 6.881, 9.186], [7.386, 8.302, 8.923], [1.952, 3.843, 9.349], [6.468, 0.181, 12.975], [5.408, 3.419, 7.478], [9.9, 5.67, 8.18], [5.775, 9.658, 14.21], [3.561, 7.519, 16.648], [10.489, 1.35, 7.463], [3.357, 1.663, 6.182], [1.574, 8.0, 11.127], [8.288, 2.269, 6.543], [2.484, 7.526, 12.403], [5.511, 8.215, 13.509], [4.599, 5.348, 12.218], [7.686, 7.733, 10.404], [9.252, 4.658, 5.692], [2.946, 2.609, 7.463], [0.332, 9.541, 6.031], [4.429, 0.006, 14.587], [2.288, 4.052, 7.792], [7.985, 3.82, 6.224], [8.599, 2.178, 9.178], [7.853, 2.886, 10.402], [4.647, 9.438, 7.263], [2.797, 10.318, 9.336], [0.233, 6.815, 6.009], [1.908, 10.267, 7.981], [6.268, 4.406, 8.467], [8.918, 1.454, 7.781], [4.84, 5.424, 5.86], [4.088, 3.891, 12.703], [10.433, 8.205, 8.259], [1.763, 9.608, 13.898], [6.574, 3.756, 9.901], [7.622, 9.087, 7.538], [9.078, 6.932, 10.246], [4.16, 0.255, 6.41], [5.475, 5.844, 8.434], [10.166, 3.434, 12.146], [4.175, 7.852, 7.016], [10.364, 5.351, 6.648], [8.543, 8.26, 6.485], [1.026, 4.237, 6.791], [2.039, 7.987, 13.909], [6.911, 9.616, 15.334], [4.233, 2.712, 5.266], [7.254, 1.692, 11.391], [5.255, 3.833, 5.881], [9.356, 0.293, 11.953], [6.14, 0.602, 22.421], [1.434, 2.433, 18.418], [6.143, 4.101, 22.431], [0.889, 0.6, 22.422], [9.074, 0.894, 15.115], [2.184, 9.342, 22.053], [-0.105, 5.89, 16.855], [5.893, 6.005, 18.34], [8.91, 2.35, 20.662], [2.174, 0.598, 18.798], [5.281, 4.106, 18.85], [0.26, 2.124, 16.846], [8.582, 7.602, 22.474], [6.188, 5.848, 20.469], [3.53, 4.007, 16.212], [2.466, 4.238, 18.04], [6.185, 9.351, 20.464], [-0.049, 5.23, 14.862], [5.421, 3.199, 16.451], [1.491, 4.121, 15.489], [4.844, 7.596, 18.943], [6.189, 2.358, 20.467], [1.462, 1.493, 14.484], [7.099, 4.161, 15.64], [0.937, 5.846, 20.469], [2.187, 2.345, 22.055], [6.141, 7.603, 22.423], [5.868, 9.353, 18.252], [4.345, 6.024, 16.798], [7.436, 9.348, 22.048], [3.657, 9.344, 20.662], [10.023, 0.599, 20.948], [7.437, 2.348, 22.052], [-0.373, 0.437, 18.772], [7.437, 5.848, 22.054], [2.186, 5.843, 22.057], [10.022, 7.598, 20.948], [3.33, 7.596, 22.48], [1.153, 9.532, 18.343], [3.335, 4.094, 22.481], [0.23, 8.611, 11.723], [4.771, 7.596, 20.952], [7.212, 7.777, 18.155], [3.659, 5.846, 20.669], [6.102, 2.24, 18.26], [0.889, 7.595, 22.424], [10.026, 4.099, 20.952], [7.243, 0.371, 18.009], [8.881, 7.332, 17.116], [8.582, 0.596, 22.473], [8.908, 9.35, 20.656], [7.94, 9.087, 11.271], [3.33, 0.59, 22.475], [0.939, 2.355, 20.468], [7.384, 5.538, 17.057], [0.034, 4.056, 18.904], [2.287, 7.484, 17.706], [1.074, 5.737, 18.401], [4.776, 4.098, 20.956], [3.803, 3.999, 14.268], [9.001, 0.992, 17.192], [1.829, 9.91, 16.471], [3.662, 2.348, 20.668], [0.935, 9.346, 20.466], [8.585, 4.097, 22.475], [4.771, 0.596, 20.95], [-0.222, 7.608, 18.749], [-0.026, 0.338, 13.617], [0.892, 4.098, 22.43], [0.158, 4.755, 12.886], [8.91, 5.848, 20.665], [4.557, 8.788, 16.795], [5.85, 6.491, 12.873], [3.065, 7.513, 15.072], [9.437, 9.294, 11.686], [7.793, 0.091, 11.79], [2.807, 2.079, 16.458], [5.126, 2.636, 12.506], [0.665, 7.184, 14.259], [9.331, 9.184, 13.999], [1.297, 2.533, 15.683], [8.893, 6.817, 15.108], [8.789, 2.405, 14.434], [2.732, 0.384, 15.318], [9.013, 3.845, 15.143], [8.46, 9.719, 15.226], [9.744, 7.786, 14.326], [9.211, 9.303, 16.649], [4.926, 0.659, 18.794]]}, "run_times": ["melt and quench of 2 cells with the learned potential PET-MAD, 64 runs (162 atoms): 3,351 to 7,059 s each on 4 vCPUs (AMD EPYC).", "r²SCAN relaxation, 128 runs (162 atoms): 124 to 1,234 s each on 16 vCPUs (AMD EPYC, Intel Xeon).", "HSE06 single point, 4 runs (162 atoms): 381 to 1,154 s each on 16 vCPUs (AMD EPYC, Intel Xeon)."]}